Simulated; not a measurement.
{"formula": "ZnTiO3", "space_group": "Cmc2_1", "property": "dielectric response", "method": {"name": "r²SCAN perturbation theory, at 0 K", "program": "dft", "known_error": "In our tests against measurements, in r²SCAN, electronic permittivities over 5, in transition metals' compounds, were typically 16% too high (12 crystals), and static ones over 40 were from 6 to 130% too high, the largest worst (8, mostly measured at room temperature)."}, "notes": ["The indices and the reflectance, at normal incidence, hold well below the gap and above the vibrations, and the polarisability is by Clausius and Mossotti's relation. A single permittivity is a mean over directions, and the single index and the reflectance follow from the mean electronic permittivity. The principal indices are listed lowest first, and the birefringence is their spread.", "Tensors have x along a and y in the plane of a and b, and a Born tensor is that of the atom at its site's listed position, with a row for each direction of the field. An element's sites are numbered in the structure's order.", "The listed frequencies are harmonic, at Γ and transverse, with each degenerate set given once. Stability away from Γ wasn't calculated.", "The static permittivity is for a cell that keeps its shape, so it leaves out any part from a piezoelectric strain.", "The remaining notes are on the crystal's structure and ground state.", "The gap in r²SCAN is typically 20 to 30% too narrow, by our tests."], "structure": {"cell": {"a": 3.02, "b": 13.706, "c": 5.093}, "sites": [["Zn", "4a", 0, 0.0455, 0], ["Ti", "4a", 0, 0.3268, 0.0194], ["O", "4a", 0, 0.0964, 0.3496], ["O", "4a", 0, 0.2448, 0.6625], ["O", "4a", 0, 0.4193, 0.2816]], "relaxed_in": "r²SCAN", "starting_structure": "a calculated one from the Alexandria database"}, "values": {"static_permittivity": 122, "electronic_permittivity": 5.49, "ionic_permittivity": 117, "refractive_index": 2.34, "principal_refractive_indices": [2.284, 2.3, 2.441], "birefringence": 0.157, "reflectance_below_the_gap": 0.161, "electronic_polarisability_Å3_per_formula_unit": 7.54, "static_permittivity_tensor": [[127, 0, 0], [0, 219, 0], [0, 0, 20.4]], "electronic_permittivity_tensor": [[5.96, 0, 0], [0, 5.22, 0], [0, 0, 5.29]], "born_charges_e": [{"site": "Zn", "mean": 2.41, "tensor": [[2.07, 0, 0], [0, 2.63, -0.02], [0, -0.08, 2.52]]}, {"site": "Ti", "mean": 5.57, "tensor": [[6.85, 0, 0], [0, 4.89, 1.06], [0, 0.36, 4.98]]}, {"site": "O1", "mean": -2.66, "tensor": [[-3.09, 0, 0], [0, -2.56, -0.44], [0, -0.97, -2.32]]}, {"site": "O2", "mean": -2.93, "tensor": [[-3.87, 0, 0], [0, -2.4, -1.41], [0, -1.19, -2.53]]}, {"site": "O3", "mean": -2.39, "tensor": [[-1.96, 0, 0], [0, -2.57, -1.09], [0, -1.18, -2.64]]}], "infrared_active_frequencies_cm-1": [48, 99, 105, 156, 212, 215, 245, 274, 276, 314, 336, 370, 410, 418, 422, 472, 505, 573, 596, 625, 742, 774], "permittivity_that_each_adds": [67.1, 27.6, 0.01, 0.81, 12.3, 1.62, 0.36, 0.36, 1.04, 1.04, 1.47, 0.29, 0.18, 0.03, 0.39, 1.26, 0.08, 0.23, 0.07, 0.17, 0.04, 0.05], "other_optical_frequencies_cm-1": [69, 101, 290, 415, 494], "highest_polar_longitudinal_frequency_cm-1": 812}, "measured": ["Measured on ZnTiO3 (R-3): static permittivity 19 (microwave dielectric resonator).", "Measured on ZnTiO3 (R-3): static permittivity 21 (ceramic, microwave frequency).", "Measured on ZnTiO3 (R-3): static permittivity 19 (ceramic, at 10 GHz)."], "ground_state": {"method": "r²SCAN", "program": "dft", "energy_above_hull_meV_per_atom": 69, "magnetic_order": "none"}, "notes_on_the_results": {"notes": ["Of the 117 that the ions add to the mean permittivity, 67.1 comes from the vibration at 48 cm⁻¹ (kinetic energy 52% O, 34% Zn and 14% Ti), 27.6 from that at 99 cm⁻¹ (67% Ti and 25% Zn) and 12.3 from that at 212 cm⁻¹ (72% O and 26% Zn). The polar vibrations' mean frequency, weighted by what each adds and taken over inverse squares, is 60 cm⁻¹.", "The lowest optical vibration's kinetic energy is 52% O, 34% Zn and 14% Ti, and the highest one's 87% O and 13% Ti.", "The remaining notes are on the crystal's structure and ground state.", "Another structure of this formula, one from the Materials Project in space group R-3, lies 61 meV per atom below the crystal."]}, "run_times": {"this_property": ["r²SCAN DFPT Γ-point phonons, permittivity and Born charges with their ground state (10 atoms, 162 k-points, further k-points of its own for the field's response): 32 s on 16 vCPUs (Intel Xeon).", "r²SCAN DFPT Γ-point phonons with their ground state (10 atoms, 756 k-points): 2.0 min on 16 vCPUs (Intel Xeon).", "Together these used 41 vCPU-minutes."]}}